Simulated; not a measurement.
{"property": "binding of a point defect to a dislocation", "host": "InP", "host_structure": "zinc-blende", "dislocation": "30° Shockley partial", "burgers_vector": "1/6⟨112⟩, 2.41 Å long", "line": "⟨110⟩", "glide_plane": "{111}", "core": "In core", "form": "glide set, with its core atoms paired along the line", "defect": "Mg in place of In", "series": ["Substitutes for In, and its vacancy, at the 30° Shockley partial (In core) in InP, by defect", "Mg in place of In at the dislocations of InP, by dislocation"], "definition": "The defect's energy in the perfect crystal less that at its best place found at the core, each over the same cell without it, so that a positive value means attraction. The defect is defined by the atoms added and removed, and may take any shape. The main value has the Fermi level 65% of the way up each method's own gap, which is about as near to the middle as the clean cores stay neutral in HSE06, and on each side the charge that HSE06 makes stable there, among those found. The cores' own bands keep their filling.", "cell": "A periodic cell of 576 atoms, 16.7 Å long along the line, has two straight dislocations of opposite sign, joined by a ribbon of intrinsic stacking fault. Each lies 20 Å from the nearest other, and the cell was strained to cancel its mean stress, except along the line. The two cores are chemically unlike, and can carry opposite charges, which shifts each one's electrostatic potential. One dislocation takes the defect.", "method": "Plane-wave PAW DFT in our DFT code, at 0 K, with no vibrations or spin–orbit coupling. Every run has a cutoff of 330 eV (the middle of its fade, and below the program's default for many elements) and Gaussian smearing of 0.01 eV. r²SCAN relaxed the structures, at its own lattice. The values in HSE06 and a dielectric-dependent r²SCAN hybrid (10.3% exact exchange, which is 1/ε∞ in r²SCAN) are single points on those. Each supercell's energy follows our DFT code's search for lower electronic states, magnetic ones included. The reference is a perfect supercell of 576 atoms with the same length along the line. Forces are under 0.02 eV/Å, at the k-point (¼, ¼, ¼). Charged cells have Kumagai and Oba's correction, with r²SCAN's static permittivity (a mean of 12.7), and the two cells are aligned by the potential at the atoms farthest from the cores. A charge counts only where our own test finds its carriers bound to the defect, and not spread through the cell or along a core. A carrier that only a hybrid's own relaxation would trap is missed.", "search": "At the core the learned potential PET-MAD made 62 relaxations, from unlike sites and from random leaps. At each charge of the main search another learned potential relaxed 41 starts. DFT relaxed 29 structures: the lowest of those and some sites picked for their strain or bonding, and at other charges its own lowest and some with a bond opened. The perfect crystal was searched likewise, with 3 in DFT.", "known_errors": "This kind of calculation missed its small check against measurements. In Si, r²SCAN binds neutral O 44% and neutral B 90% more strongly than measured, and neutral Au 53% more weakly, though measurements average over sites. A weaker check of sites, mostly against images of nitride alloys, passed with 9 of 10: in eight cases in GaN, AlN and diamond (four from one experiment) r²SCAN puts the solute on the observed side of the core, as its size alone would, and in GaN it picks the dislocation that gathers more Al, but not the one that gathers more Mg. Binding energies in other hosts, and the charge levels, are unchecked. In 15 repeats, a cell with 1.8 times the atoms changed r²SCAN's binding by 0.025 eV (3%) on average, and by up to 0.08 eV (20%) for a charged dopant in GaAs. In 5, a longer line changed it by 0.016 eV (1%) on average. In 29 random cases, two searches from different seeds, one twice as wide and neither with exchanges of atoms, gave main values within 0.05 eV in 25. For a vacancy and an interstitial in SiC they differed by 0.6 and 0.7 eV (19 and 66%). In 6 cases the energy at some charge differed by over 0.1 eV, so the other charges and the levels are less sure. On 67 bindings in 14 semiconductors, r²SCAN in VASP differed by 0.024 eV (2%) on average, and at most by 0.18 eV (43%), for Cu in InP. That leaves out five in which VASP ended in another spin state, and those in which it gave no value. In 58 tests of r²SCAN, PBEsol and RPBE on small cells, these settings gave forces within 0.5% of those at 600 eV with the default cores.", "doubts": ["A charged defect's binding here includes the electrostatic potential of a charged line, which depends on the distance to the other core, and in a real crystal on its screening."], "charge": {"at_the_core": 1, "in_the_perfect_crystal": -1}, "binding_energy_eV": {"r²SCAN": 0.44, "HSE06": 0.58, "dielectric-dependent r²SCAN hybrid": 0.37}, "agreement": "All find attraction. They span 0.21 eV, or 45% of their mean size.", "by_charge": {"+3": {"r²SCAN at the core": "3 P at 2.45 Å, 0.0 μB, but not stable while the clean core is neutral, so the core itself may hold these carriers", "r²SCAN in the perfect crystal": "not calculated"}, "+2": {"r²SCAN at the core": "3 P at 2.45 Å, 1.0 μB, but not stable while the clean core is neutral, so the core itself may hold these carriers", "r²SCAN in the perfect crystal": "not calculated"}, "+1": {"r²SCAN at the core": "3 P at 2.45–2.46 Å, 0.0 μB", "r²SCAN in the perfect crystal": "leaves holes in a band"}, "0": {"r²SCAN at the core": "4 P at 2.54–2.59 Å, 1.0 μB", "r²SCAN in the perfect crystal": "leaves holes in a band"}, "−1": {"r²SCAN at the core": "4 P at 2.54–2.61 Å, 0.0 μB", "r²SCAN in the perfect crystal": "4 P at 2.53 Å, 0.0 μB", "binding_eV": {"r²SCAN": 0.03, "HSE06": 0.04}}}, "charge_levels": {"about": "Transitions between the charges that count, in eV above the perfect crystal's valence edge, so with no shallow, hydrogen-like ones. HSE06 has only the charges that r²SCAN makes stable in or near its gap, at the core or in the crystal. The core's are given only within the window in which the clean core stays neutral, as judged by the clean array's bands and by opening a bond to trap two carriers.", "r²SCAN": {"crystal's_gap": 1.03, "in_the_perfect_crystal": "none found", "window": [0.56, 1.01], "at_the_core": {"+1/−1": 0.87}, "binding_eV_with_the_Fermi_level_at_the_window's_ends": [0.65, 0.03]}, "HSE06": {"crystal's_gap": 1.36, "in_the_perfect_crystal": "none found", "window": [0.83, 1.33], "at_the_core": {"+1/−1": 1.15}, "binding_eV_with_the_Fermi_level_at_the_window's_ends": [0.68, 0.04]}}, "by_place": {"about": "r²SCAN's binding at each unlike place that it relaxed, with the charge −1 there and in the perfect crystal. It leaves out 3 where the defect didn't hold that charge or the other dislocation changed, which may be lower.", "columns": ["x from the core's middle (Å)", "y", "the clean site's volume (% over the crystal's)", "nearest atoms", "binding (eV)"], "rows": [[2.0, -2.8, 3.5, "4 P at 2.54–2.61 Å", 0.03], [1.9, -2.8, 4.4, "4 P at 2.55–2.60 Å", 0.02], [-10.2, -9.7, 0.1, "4 P at 2.53 Å", 0.0, "between the dislocations"], [-3.3, 0.6, -0.6, "4 P at 2.52 Å", -0.1], [-1.1, 4.1, -4.1, "4 P at 2.49–2.53 Å", -0.28]]}, "structures_in_r²SCAN": {"about": "Of the main states. Atoms are given in Å from the guest, with z along the line, and at the core y normal to {111}. The crystal's nearest neighbours are 2.56 Å apart. A Löwdin charge depends on its basis, and suits only a comparison of the two places.", "clean_core": {"period_ang": 8.35, "in_8.35_ang_of_line": {"rings_of_3_4_5_or_7_atoms": {"5": 3}, "atoms_without_their_four_usual_neighbours": {"In bonded to 1 In and 3 P": 2}}, "shortest_and_longest_bonds_ang": {"In–P": [2.51, 2.65], "In–In": [2.8, 2.8]}, "least_and_greatest_bond_angle_deg": [89, 128]}, "at_the_core": {"ang_from_the_core's_middle": 0.8, "side": "the extra half-plane's (compressed)", "clean_site's_Voronoi_volume_percent_over_the_crystal's": 5.0, "clean_site's_neighbours": {"In": 1, "P": 3}, "electron's_potential_energy_at_the_clean_site_over_the_far_atoms'_eV": 0.58, "nearest_atoms": "3 P at 2.45–2.46 Å", "ang_off_its_site": 0.83, "host_atoms_that_moved_over_0.3_bonds": 0, "Lowdin_charge_e": 1.42, "moment_added_to_the_cell_muB": 0.0, "charge_correction_eV": 0.06, "atoms": ["Mg 0.00 0.00 0.00", "P 2.15 -1.10 -0.36", "P 0.02 2.44 0.19", "P -2.12 -1.07 0.63", "In -3.33 -0.22 -1.51", "In 3.37 -0.21 1.72", "In -1.17 3.27 -1.87", "In 2.40 3.26 -0.04", "In -1.20 3.28 2.24", "In 1.90 -3.63 -0.70", "In -1.89 -3.60 0.91", "In 3.46 -0.22 -2.34", "P -2.05 -1.03 -3.59", "In -3.42 -0.21 2.62", "In -0.02 0.01 4.34", "P 2.15 -1.10 3.84", "P -3.52 2.33 -1.70", "P -0.57 -4.41 -1.12"]}, "in_the_perfect_crystal": {"nearest_atoms": "4 P at 2.53 Å", "ang_off_its_site": 0.01, "host_atoms_that_moved_over_0.3_bonds": 0, "Lowdin_charge_e": 1.43, "moment_added_to_the_cell_muB": 0.0, "charge_correction_eV": 0.05, "atoms": ["Mg 0.00 0.00 0.00", "P 1.19 -0.84 2.06", "P 1.19 -0.84 -2.06", "P -2.38 -0.84 0.00", "P 0.00 2.53 0.00", "In -2.42 -3.37 0.00", "In 0.03 -0.01 4.15", "In -3.60 -0.02 2.06", "In -3.60 -0.01 -2.06", "In 1.21 -3.37 2.10", "In 1.21 -3.37 -2.10", "In 0.03 -0.01 -4.15", "In -1.18 3.41 -2.05", "In -1.18 3.41 2.06", "In 3.58 -0.02 -2.10", "In 3.58 -0.01 2.10", "In 2.37 3.41 0.00"]}}, "run_times": ["r²SCAN relaxation of the host alone in the dipole's cell, with a search for lower electronic states, in our DFT code (576 atoms): 53 s on one H100.", "a search of a defect's sites and shapes, with the learned potential PET-MAD, 2 runs (576 atoms): 186 to 255 s each on 16 vCPUs (AMD EPYC).", "r²SCAN relaxation of the defect in the dipole's cell, with a search for lower electronic states, in our DFT code, 29 runs (576 atoms): 50 to 177 s each on one H100.", "relaxations with a learned potential, and not DFT, 8 runs (576 atoms): 3 to 9 s each on one shared H100.", "r²SCAN relaxation of the host after the guest has left, in the dipole's cell, with a search for lower electronic states, in our DFT code (576 atoms): 71 s on one H100.", "HSE06 single point of the defect in the dipole's cell, with a search for lower electronic states, in our DFT code, 3 runs (576 atoms): 133 to 139 s each on one H100.", "HSE06 single point of the host alone in the dipole's cell, with a search for lower electronic states, in our DFT code (576 atoms): 116 s on one H100.", "r²SCAN relaxation of carriers that the clean core traps, in the dipole's cell, with a search for lower electronic states, in our DFT code, 2 runs (576 atoms): 49 to 128 s each on one H200.", "HSE06 single point of carriers that the clean core traps, in the dipole's cell, with a search for lower electronic states, in our DFT code (576 atoms): 108 s on one H200.", "dielectric-dependent r²SCAN hybrid single point of the defect in the dipole's cell, with a search for lower electronic states, in our DFT code (576 atoms): 178 s on one H100.", "dielectric-dependent r²SCAN hybrid single point of the host alone in the dipole's cell, with a search for lower electronic states, in our DFT code (576 atoms): 146 s on one H200.", "r²SCAN relaxation of the host alone in the perfect supercell, with a search for lower electronic states, in our DFT code (576 atoms): 46 s on one H100.", "r²SCAN relaxation of the defect in the perfect supercell, with a search for lower electronic states, in our DFT code, 3 runs (576 atoms): 54 to 100 s each on one H100.", "HSE06 single point of the defect in the perfect supercell, with a search for lower electronic states, in our DFT code (576 atoms): 132 s on one H100.", "HSE06 single point of the host alone in the perfect supercell, with a search for lower electronic states, in our DFT code (576 atoms): 111 s on one H200.", "dielectric-dependent r²SCAN hybrid single point of the defect in the perfect supercell, with a search for lower electronic states, in our DFT code (576 atoms): 166 s on one H100.", "dielectric-dependent r²SCAN hybrid single point of the host alone in the perfect supercell, with a search for lower electronic states, in our DFT code (576 atoms): 148 s on one H200."]}